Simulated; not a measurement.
{"formula": "La3IrNSe", "space_group": "P2_1/m", "property": "band gap", "method": {"name": "HSE06, without phonons or spin–orbit coupling, but for the values that name the coupling", "program": "dft", "known_error": "In our tests HSE06 closed several narrow gaps, of up to 0.3 eV, and an optical one of 0.75 eV. A zero can also be false where the real crystal has a lower symmetry."}, "notes": ["The calculation keeps the crystal's symmetry, so it could miss a gap that needs orbitals or charges to order, or atoms to pair."], "structure": {"cell": {"a": 8.819, "b": 4.112, "c": 9.366, "beta": 100.17}, "sites": [["La", "2e", 0.0809, 0.25, 0.3558], ["La", "2e", 0.3286, 0.25, 0.9921], ["La", "2e", 0.619, 0.25, 0.3445], ["Ir", "2e", 0.1497, 0.25, 0.6566], ["N", "2e", 0.5873, 0.25, 0.1002], ["Se", "2e", 0.6669, 0.25, 0.7087]], "relaxed_in": "r²SCAN+rVV10", "starting_structure": "a calculated one from the Alexandria database"}, "values": {"band_gap_eV": 0.0, "band_gap_with_spin_orbit_eV": 0.0}, "ground_state": {"method": "r²SCAN+rVV10", "program": "dft", "energy_above_hull_meV_per_atom": 123, "band_gap_eV": 0.0, "band_gap_with_spin_orbit_eV": 0.0, "magnetic_order": "none"}, "notes_on_the_results": {"notes": ["When HSE06 is made self-consistent with spin–orbit coupling, there is still no gap."]}, "run_times": {"this_property": ["HSE06 single point with band energies (12 atoms, 48 k-points, bands at 9 k-points): 25 s on 16 vCPUs (AMD EPYC).", "HSE06 single point (12 atoms, 48 k-points): 40 s on 16 vCPUs (Intel Xeon).", "r²SCAN+SOC single point with band energies (12 atoms, 80 k-points, with a search for the band edges over many further k-points): 81 s on 16 vCPUs (Intel Xeon).", "HSE06+SOC single point with band energies (12 atoms, 48 k-points, bands at 3 k-points): 5.9 min on 32 vCPUs (Intel Xeon).", "r²SCAN single point (12 atoms, 30 k-points): 28 s on 4 vCPUs (Intel Xeon).", "r²SCAN single point (12 atoms, 252 k-points): 13 s on 16 vCPUs (AMD EPYC).", "r²SCAN single point with band energies (12 atoms, 150 k-points, bands at 210 k-points): 25 s on 16 vCPUs (Intel Xeon).", "Together these used 4.0 vCPU-hours."]}}